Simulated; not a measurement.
{"formula": "LiInSi2O6", "space_group": "C2/c", "property": "lattice thermal conductivity", "of": {"temperature_K": 300}, "method": {"name": "the phonons' Boltzmann equation with three-phonon, four-phonon and isotope scattering, and wave-like tunnelling between branches, on forces from r²SCAN", "program": "The DFT code, phono3py 4.13 and FourPhonon 1.3, with our own scripts for the force constants", "known_error": "In our test of r²SCAN near 300 K on 44 crystals that are bonded in three dimensions, it lay typically 13% above single crystals' measured values and 50% above polycrystals', and one in ten was off by a factor of 2."}, "notes": ["The conductivity is a mean over directions, for the perfect lattice as it is at 0 K, whether or not that survives to this temperature.", "The force constants were fitted to the forces in 70 randomly displaced supercells, with Born charges found by perturbation theory with r²SCAN.", "The strongest bonds set the cubic forces' share, which says little of a loosely held atom.", "The carriers' medians are weighted by the heat that each mode carries, and that of the free path needn't be the product of the other two. These medians follow whichever modes still carry the heat, so more scattering can raise them.", "Branches are counted from the lowest at each wavevector.", "The phonons' mesh has 350 wavevectors, and a listed mode's share of the heat is that of all its equivalent wavevectors together. The modes nearest Γ also stand for the longer waves that the mesh misses, so their shares, and those of the lowest frequencies, depend on the mesh.", "Tunnelling between branches is in the conductivity, and is left out of the shares of the heat and of the medians.", "An element's sites are numbered in the order in which the structure lists them.", "Wavevectors q are in the reciprocal axes of the conventional cell.", "The remaining notes are on the crystal's structure and ground state.", "The gap in r²SCAN is typically 20 to 30% too narrow, by our tests."], "structure": {"cell": {"a": 9.813, "b": 9.103, "c": 5.392, "beta": 110.57}, "sites": [["Li", "4e", 0, 0.242, 0.25], ["In", "4e", 0, 0.8918, 0.25], ["Si", "8f", 0.1979, 0.4151, 0.7192], ["O", "8f", 0.1229, 0.083, 0.1641], ["O", "8f", 0.1267, 0.2569, 0.6304], ["O", "8f", 0.1466, 0.4805, 0.9554]], "relaxed_in": "r²SCAN", "starting_structure": "a measured one from the Crystallography Open Database"}, "values": {"conductivity_W_per_m_K": 7.7, "conductivity_by_axis_W_per_m_K": {"a": 6.0, "b": 6.5, "c": 11}, "principal_conductivities_W_per_m_K": [5.6, 6.5, 11], "isotopically_pure_conductivity_W_per_m_K": 7.7, "conductivity_in_100_nm_grains_W_per_m_K": 5.1, "conductivity_by_axis_within_one_100_nm_grain_W_per_m_K": {"a": 4.0, "b": 3.9, "c": 8.1}, "frequency_below_which_heat_is_carried_in_100_nm_grains_cm-1": {"50%": 93, "90%": 284}, "percent_of_heat_by_the_lowest_three_branches_in_100_nm_grains": 58, "lattice_thermal_diffusivity_mm2_per_s": 3.2, "isochoric_heat_capacity_MJ_per_m3_K": 2.44, "heat_carriers": {"median_free_path_nm": 40, "median_speed_km_per_s": 3.6, "median_lifetime_ps": 11, "percent_of_heat_capacity_that_carries_half_the_heat": 0.89}, "frequency_below_which_heat_is_carried_cm-1": {"50%": 73, "90%": 228}, "percent_of_heat_by_frequency_cm-1": {"0 to 50": 30, "50 to 100": 39, "100 to 150": 12, "150 to 200": 6, "200 to 250": 5, "250 to 300": 3, "300 to 350": 1, "over 350": 5}, "percent_of_heat_by_branch": {"1": 26, "2": 24, "3": 21, "4": 2, "5": 2, "6": 2, "7 to 60": 22}, "modes_that_carry_the_most_heat": [{"branch": 3, "at": "q = (0, 1/5, 0)", "equivalent_wavevectors": 2, "frequency_cm-1": 45, "speed_km_per_s": 6.0, "lifetime_ps": 50, "percent_of_heat": 4.3}, {"branch": 3, "at": "q = (1/5, 0, 0)", "equivalent_wavevectors": 2, "frequency_cm-1": 48, "speed_km_per_s": 6.4, "lifetime_ps": 29, "percent_of_heat": 2.8}, {"branch": 1, "at": "q = (1/5, 0, 0)", "equivalent_wavevectors": 2, "frequency_cm-1": 28, "speed_km_per_s": 4.0, "lifetime_ps": 63, "percent_of_heat": 2.4}, {"branch": 1, "at": "q = (1/5, 1/5, 0)", "equivalent_wavevectors": 4, "frequency_cm-1": 30, "speed_km_per_s": 2.9, "lifetime_ps": 58, "percent_of_heat": 2.1}, {"branch": 1, "at": "q = (0, 1/5, 0)", "equivalent_wavevectors": 2, "frequency_cm-1": 30, "speed_km_per_s": 4.0, "lifetime_ps": 54, "percent_of_heat": 2.1}, {"branch": 2, "at": "q = (1/5, 1/5, 0)", "equivalent_wavevectors": 4, "frequency_cm-1": 42, "speed_km_per_s": 4.0, "lifetime_ps": 30, "percent_of_heat": 2.1}, {"branch": 3, "at": "q = (1/5, 0, −1/7)", "equivalent_wavevectors": 2, "frequency_cm-1": 62, "speed_km_per_s": 6.0, "lifetime_ps": 19, "percent_of_heat": 2.0}, {"branch": 2, "at": "q = (0, 0, 1/7)", "equivalent_wavevectors": 2, "frequency_cm-1": 39, "speed_km_per_s": 3.8, "lifetime_ps": 45, "percent_of_heat": 2.0}], "heat_capacity_weighted_anharmonic_linewidth_percent_of_frequency": 1.9, "cubic_forces_at_classical_thermal_displacements_percent_of_harmonic": 14, "four_phonon_percent_of_heat_carrying_phonons_scattering": 10, "tunnelling_percent_of_conductivity": 6}, "ground_state": {"method": "r²SCAN", "program": "dft", "energy_above_hull_meV_per_atom": 0, "magnetic_order": "none"}, "notes_on_the_results": {"notes": ["The direction of the lowest principal value lies 4° from the normal to b and c.", "The conductivity would be 12% higher without four-phonon scattering, and 1% lower in the relaxation-time approximation.", "Our own correction for the longest sound waves, which phono3py's mesh samples poorly, gives 15% of the conductivity.", "The grains' walls are taken to scatter every phonon. The conductivity in grains includes 0.47 W/(m K) of tunnelling, which was calculated again with the walls' scattering added to the modes' widths. The values by axis within one grain include tunnelling.", "Tunnelling isn't calculated again for the mean values without four-phonon scattering and with one isotope of each element, but is held at 0.46 W/(m K).", "By the fitted force constants, the lowest optical mode at Γ is 103 cm⁻¹, with 71% of its kinetic energy on In, 16% on O and 13% on Si; and the lowest mode of the waves that double the cell, at the zone-boundary point q = (1, 0, 0), is 47 cm⁻¹, with 66% of its kinetic energy on O (51% on O3), 22% on In and 11% on Si. A mode can be low because its atoms are heavy, so these shares needn't show which atom is held most loosely.", "A separate calculation of its harmonic spectrum, by frozen waves, found no imaginary mode at its own wavevectors."]}, "run_times": {"this_property": ["Drawing of randomly displaced supercells: 3 s on 4 vCPUs (Intel Xeon).", "r²SCAN single point, 68 runs: from 6 s (60 atoms, 2×2×2 k-mesh) to 19 s (100 atoms, 2×2×2 k-mesh) on 16 vCPUs (AMD EPYC), summing to 11 min.", "r²SCAN single point, 6 runs: from 12 s (60 atoms, 6 k-points) to 17 s (100 atoms, 2 k-points) on 4 vCPUs (AMD EPYC), summing to 90 s.", "r²SCAN DFPT permittivity and Born charges with their ground state (20 atoms, 45 k-points, further k-points of its own for the field's response): 14 s on 16 vCPUs (AMD EPYC).", "phono3py and FourPhonon, phonon Boltzmann transport with three-phonon scattering and randomly sampled four-phonon processes, after a fit of force constants to given forces (20 atoms, 350 three-phonon q-points): 4.4 min on 16 vCPUs (AMD EPYC).", "Together these used 4.4 vCPU-hours."]}}